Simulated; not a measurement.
{"formula": "Cd2CoF6", "space_group": "P4_2/mnm", "property": "altermagnetism and spin splitting", "method": {"name": "r²SCAN+U (U = 2.3 eV on Co)", "program": "dft", "known_error": "Its classing of a given order agreed with a second analysis for all 137 antiferromagnets in our tests, so it is as sure as the calculated order and structure."}, "notes": ["These values belong to the calculated collinear order, which may well not be the real one, and another order would have others.", "In the calculated order, spins are opposed in half of the Co–Co pairs at 4.97 Å and in half at 6.19 Å. The real crystal's pattern can be another.", "The remaining notes are on the crystal's structure and ground state.", "In our tests on five chlorides and bromides, the gap in r²SCAN with a U was up to 1.5 eV too narrow. We have tested no fluoride, whose gap may be several eV too narrow.", "r²SCAN+U can choose the wrong magnetic order, or give one to a crystal that really has none."], "caution": "The crystal's structure or ground state is in some doubt; see the notes after the results.", "values": {"is_altermagnet": false, "largest_spin_moment_within_a_sphere_μB": 2.65, "best_other_order_less_best_altermagnet_meV_per_magnetic_atom": -0.5}, "structure": {"cell": {"a": 4.967, "c": 10.204}, "sites": [["Cd", "4e", 0, 0, 0.3341], ["Co", "2a", 0, 0, 0], ["F", "4f", 0.2896, 0.2896, 0], ["F", "8j", 0.3134, 0.3134, 0.3442]], "relaxed_in": "r²SCAN+U (U = 2.3 eV on Co)", "starting_structure": "a calculated one from the Alexandria database"}, "ground_state": {"method": "r²SCAN+U", "program": "dft", "energy_above_hull_meV_per_atom": 38, "magnetic_order": "antiferromagnetic", "kind_of_order_is_decided_in_this_method": false}, "notes_on_the_results": {"notes": ["It isn't an altermagnet, since a translation takes one spin's atoms to the other's, which makes the two spins' bands the same at every k-point. Of the orders that were searched, the best altermagnet lies 0.5 meV per Co higher. That compares the best order of each sort on the structure and k-points of the search's rougher runs, and so leaves out what each gains by relaxing.", "The remaining notes are on the crystal's structure and ground state.", "The magnetic order is undecided, since the lowest states are too close to rank with confidence.", "The gap depends on the order: in r²SCAN+U and on the same k-points, another state, with a net moment of 3.0 μB per formula unit, has a gap that is 0.08 eV narrower."]}}